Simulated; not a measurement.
{"formula": "WNi5Zn4", "space_group": "P4/mmm", "property": "Bader charges", "method": {"name": "r²SCAN, with Bader's analysis of the density", "program": "our DFT code", "known_error": "In our tests on over 100 crystals, our DFT code's and VASP's mean charges of an element differed by 0.01 e in the median, and by about 0.3 e at most, in perchlorates, where our DFT code's match a calculation with all the electrons."}, "notes": ["Sites are numbered by element in the order of the structure's list, and are given only where an element's atoms differ by 0.05 e or more.", "A Bader charge is not an oxidation state: in a salt it's usually smaller, and in an alloy it also counts how the atoms share the space.", "Our own script averages the atoms' charges, and gives any maximum of the density on a bond between two like atoms of a non-metal or metalloid to those atoms.", "Electrons between the atoms, as in an electride, count as an atom's unless the density has a maximum there.", "The values leave out spin–orbit coupling."], "structure": {"cell": {"a": 2.669, "c": 16.659}, "sites": [["W", "1a", 0, 0, 0], ["Ni", "1d", 0.5, 0.5, 0.5], ["Ni", "2h", 0.5, 0.5, 0.1091], ["Ni", "2h", 0.5, 0.5, 0.3053], ["Zn", "2g", 0, 0, 0.2085], ["Zn", "2g", 0, 0, 0.4029]], "relaxed_in": "r²SCAN", "starting_structure": "a calculated one from the Alexandria database"}, "values": {"mean_charges_e": {"W": 0.5, "Ni": -0.28, "Zn": 0.22}, "charges_of_unlike_sites_e": {"Ni1": -0.23, "Ni2": -0.35, "Ni3": -0.23}, "mean_basin_volumes_Å3": {"W": 14.3, "Ni": 11.9, "Zn": 11.2}}, "ground_state": {"method": "r²SCAN", "program": "our DFT code", "energy_above_hull_meV_per_atom": 23, "magnetic_order": "none"}, "run_times": {"this_property": ["Our DFT code, r²SCAN single point with Bader charges (10 atoms, 676 k-points): 44 s on 4 vCPUs (AMD EPYC)."]}}